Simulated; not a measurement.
{"film": "amorphous InGaZnO₄ of low density (5.53 g/cm³)", "defect": "one H in an oxygen vacancy", "method": "Plane-wave PAW DFT in VASP 6.6.1, with the potentials In_d, Ga_d_GW, Zn, O and H, at 450 eV, in a periodic amorphous cell of about 72 metal atoms, made self-consistent at the one k-point (¼, ¼, ¼). Each run begins with a rough one in PBEsol, which in a charged cell gives a BRMIX warning, as it starts from neutral atoms. Every run is a single point at a structure that r²SCAN relaxed in our DFT code, in a cell that a learned potential had quenched. A defect's structure is a minimum from a search about one site. It needn't be the lowest there, nor its charge the stable one. The cell has one defect for about 100 O, and a uniform background cancels any charge. Its O are matched to the perfect film's by the least movement, which also names any vacant site, and a distance from the defect is from the nearest of that site and its H. r²SCAN and LAK are meta-GGAs, and HSE06 is a screened hybrid. A hyperfine coupling, as ESR or ENDOR sees it, is between the cell's one unpaired electron and a nucleus, with the atoms at rest, scalar relativity and no spin–orbit coupling. It has an isotropic (Fermi contact) part and a dipolar one, and its principal values include both. The core's polarisation is included for O, and left out for the metals. The nuclear g-factors are 5.586 for ¹H, −0.758 for ¹⁷O, 1.231 for ¹¹⁵In, 1.344 for ⁶⁹Ga and 0.350 for ⁶⁷Zn, from PySCF's table. An atom's spin is that within its own sphere, so the atoms' spins add up to less than one, and H's small sphere holds only about 37% of a neutral H atom's. The spread is the share of the atoms over which the spin lies, by the participation ratio of their spins' sizes. The pattern's standard deviation is that in field of all the ESR lines together, resolved splittings included, from the couplings of all the cell's In, Ga and H, taken as those isotopes, over all directions, at a g of 2 and in a much greater field. It isn't one line's width, and where one nucleus gives most of it, ESR may see separate lines. In, Ga and Zn count as bonded to O within 2.65, 2.35 and 2.5 Å, and to H within 2.45, 2.2 and 2.25, and H to O within 1.3.", "film's_making": "The film is modelled by 8 cubic, periodic and stoichiometric cells of 168 atoms, with no surface and no hydrogen of their own. A learned potential cooled each from a melt, at 10 K/ps from 1,900 to 700 K, in a swollen box that it then released, which left it less dense, with wider voids. r²SCAN relaxed the cells to zero pressure, though a cube keeps a shear stress of about 1 GPa, and aged them: it put a vacancy (neutral, and +2) or a proton at each O, or a hydride beside each metal atom, relaxed, undid that and relaxed again, and kept any form that was over 0.04 eV lower with no O–O or metal–metal bond. A wider search can still find lower ones. A sputtered or ALD film isn't made so, and its structure may differ.", "known_errors": "Such a form is almost never the stable one, and many sites have none. Of about 2,100, 99% lay over the mean of the two neighbouring charges in HSE06, and a neutral H atom by 1.7 to 3.2 eV. In eight small radicals in r²SCAN, each element's largest principal values were on average within 3% of those of PySCF with all electrons. In another, whose spin lies in a p orbital of O, r²SCAN's isotropic part there was 50% too large, and HSE06's 4%. At a Zn with spin in its d shell, the core's term that is left out can exceed the isotropic coupling. In six defects' cells in r²SCAN, four k-points moved the largest isotropic coupling by at most 3%, though in three the gap closed, so a larger cell, which wasn't tried, might not hold the electron so. LAK's and HSE06's values are at r²SCAN's structure, and would differ at their own. No second code has repeated a film.", "lab_check": "Against the largest principal values at ten nuclei, of interstitial Zn in ZnSe, H in CaF₂, muonium in MgO and the radicals ZnH, GaO and InO, HSE06's median miss was 5%, with eight within 30%, which passes our bars of 15% and three quarters. r²SCAN's was 5%, and LAK's 6%. But the only Ga and In among them, in GaO and InO, were 46 and 68% too small in HSE06, 30 and 44% in r²SCAN, and 10 and 12% in LAK. We found no measured coupling of a vacancy, or in a film.", "series": "Hyperfine couplings: single H atoms in oxygen vacancies in amorphous InGaZnO₄ of low density (5.53 g/cm³)", "cell": {"name": "cell 5, site 166", "atoms_with_no_defect": "In24 Ga24 Zn24 O96", "side_Å": 13.09, "film's_density_g/cm³": 5.53}, "charge": "0", "hydrogen_is": "H on metal", "metals_about_the_vacant_site_in_the_perfect_film": "GaZn3", "atoms_within_4_Å_of_the_defect_or_described_below,_by_their_numbers_in_this_cell,_xyz_in_Å": "the vacant site: 1.94 1.72 0.36; H 167: 0.00 0.00 0.00; Zn 69: -0.44 0.64 1.41; Ga 43: 2.62 1.55 2.26; In 17: -1.46 -0.76 -1.35; Zn 57: 0.91 3.50 1.29; Zn 52: 1.59 -1.27 -1.04; O 77: 0.34 -0.64 -2.40; Zn 59: 2.85 3.14 -1.66; O 120: 4.38 2.14 1.50; O 80: -1.97 -1.97 0.29; O 133: -2.48 1.03 -0.88; O 141: 2.09 -1.76 0.74; O 145: 0.88 0.92 2.92; O 79: -0.80 2.61 0.97; O 97: 2.14 1.68 -2.65; O 116: 2.05 3.24 2.96; O 109: -1.71 -0.25 2.63; Ga 34: -1.69 2.68 -0.71; O 163: 3.83 4.30 -0.40; Zn 53: 0.27 1.42 -3.04; O 112: 3.45 -0.79 -1.44; O 157: 3.68 0.28 3.12; O 144: -0.52 3.02 -2.02; O 136: 0.88 5.22 0.59; Ga 35: -2.79 -1.52 1.86; Ga 37: 4.89 3.88 1.05; Ga 36: 3.65 0.46 -2.74; Zn 62: 3.99 -1.42 0.29; O 110: 4.59 2.16 -2.27; Zn 50: -1.19 -3.71 0.13; Ga 39: 5.30 0.63 2.21; In 4: 0.43 2.59 4.24; In 2: 0.15 -6.26 1.71", "about_this_form": ["This form is a minimum in r²SCAN, but not in HSE06. Relaxing it in HSE06 in our DFT code led to another structure, with a move of 0.7 Å and a formation energy about 0.1 eV lower. All values here, HSE06's included, are at r²SCAN's structure.", "In r²SCAN this form's highest filled level lies over the conduction edge or within 0.3 eV of it, so in a larger cell the band may take its electrons."], "electrons": "one more than O²⁻, OH⁻, H⁻ and H₂ need", "spin's_spread": {"r²SCAN": 0.069, "LAK": 0.066, "HSE06": 0.052}, "atom_with_the_most_spin_in_its_sphere": {"r²SCAN": "Ga 43", "LAK": "Ga 43", "HSE06": "Ga 43"}, "nuclei,_which_are_any_H_and_the_atoms_with_the_most_spin_or_contact_density": [{"nucleus": "¹H of atom 167", "neighbours_(and_how_many_O_each_metal_has)": "Zn at 1.61 Å (3 O), In at 2.13 Å (4 O); nearest O at 2.50 and 2.81 Å", "spin_in_s,_p_and_d": {"r²SCAN": "0.006 0.000 0.000", "LAK": "0.006 0.000 0.000", "HSE06": "0.005 0.000 0.000"}, "isotropic_coupling_MHz": {"r²SCAN": 24.3, "LAK": 24.2, "HSE06": 18.7}, "principal_values_MHz": {"r²SCAN": [23.0, 23.1, 26.9], "LAK": [22.8, 23.0, 26.9], "HSE06": [17.1, 17.2, 21.9]}}, {"nucleus": "⁶⁹Ga of atom 43", "neighbours": "O at 1.87, 1.92, 1.96 and 2.01 Å; nearest metal Zn at 2.76 Å", "from_the_defect_Å": 2.02, "in_the_perfect_film": "O at 1.86, 1.91, 1.91, 2.06 and 2.07 Å; nearest metal Zn at 2.71 Å", "moved_from_there_Å": 0.13, "spin_in_s,_p_and_d": {"r²SCAN": "0.071 0.056 0.008", "LAK": "0.072 0.055 0.007", "HSE06": "0.077 0.060 0.010"}, "isotropic_coupling_MHz": {"r²SCAN": 1396, "LAK": 1439, "HSE06": 1492}, "principal_values_MHz": {"r²SCAN": [1357, 1359, 1471], "LAK": [1396, 1399, 1523], "HSE06": [1450, 1452, 1574]}}, {"nucleus": "⁶⁷Zn of atom 57", "neighbours": "O at 1.86, 1.96 and 2.04 Å; nearest metal Ga at 2.76 Å", "from_the_defect_Å": 2.26, "in_the_perfect_film": "O at 1.86, 1.99, 2.03 and 2.13 Å; nearest metal Ga at 2.71 Å", "moved_from_there_Å": 0.29, "spin_in_s,_p_and_d": {"r²SCAN": "0.030 0.023 0.007", "LAK": "0.029 0.025 0.007", "HSE06": "0.033 0.026 0.007"}, "isotropic_coupling_MHz": {"r²SCAN": 137, "LAK": 132, "HSE06": 149}, "principal_values_MHz": {"r²SCAN": [132, 133, 147], "LAK": [125, 127, 143], "HSE06": [143, 144, 160]}}, {"nucleus": "¹⁷O of atom 116", "neighbours_(and_how_many_O_each_metal_has)": "Ga at 1.92 Å (4 O), Zn at 1.97 Å (4 O), Zn at 2.04 Å (3 O), In at 2.17 Å (5 O)", "from_the_defect_Å": 3.02, "in_the_perfect_film": "Ga at 1.91 Å (5 O), Zn at 1.97 Å (4 O), Zn at 2.13 Å (4 O), In at 2.15 Å (5 O)", "moved_from_there_Å": 0.12, "spin_in_s,_p_and_d": {"r²SCAN": "0.010 0.036 0.000", "LAK": "0.009 0.038 0.000", "HSE06": "0.011 0.037 0.000"}, "isotropic_coupling_MHz": {"r²SCAN": -92, "LAK": -91, "HSE06": -103}, "principal_values_MHz": {"r²SCAN": [-84, -84, -107], "LAK": [-83, -84, -106], "HSE06": [-94, -95, -120]}}, {"nucleus": "¹⁷O of atom 120", "neighbours_(and_how_many_O_each_metal_has)": "Ga at 1.87 Å (4 O), Ga at 1.91 Å (4 O), Ga at 2.01 Å (4 O)", "from_the_defect_Å": 2.73, "in_the_perfect_film": "Ga at 1.84 Å (4 O), Ga at 1.88 Å (4 O), Ga at 2.06 Å (5 O)", "moved_from_there_Å": 0.12, "spin_in_s,_p_and_d": {"r²SCAN": "0.009 0.029 0.000", "LAK": "0.009 0.035 0.000", "HSE06": "0.010 0.030 0.000"}, "isotropic_coupling_MHz": {"r²SCAN": -82.2, "LAK": -84.2, "HSE06": -86.8}, "principal_values_MHz": {"r²SCAN": [-76.2, -76.4, -94.1], "LAK": [-77.4, -78.0, -97.1], "HSE06": [-80.2, -80.4, -99.7]}}, {"nucleus": "¹¹⁵In of atom 4", "neighbours": "O at 2.04, 2.13, 2.13, 2.17 and 2.17 Å; nearest metal Zn at 3.01 Å", "from_the_defect_Å": 4.26, "in_the_perfect_film": "O at 2.03, 2.14, 2.15, 2.15 and 2.15 Å; nearest metal Zn at 3.04 Å", "moved_from_there_Å": 0.08, "spin_in_s,_p_and_d": {"r²SCAN": "0.009 0.002 0.000", "LAK": "0.008 0.001 0.000", "HSE06": "0.010 0.002 0.000"}, "isotropic_coupling_MHz": {"r²SCAN": 278, "LAK": 233, "HSE06": 281}, "principal_values_MHz": {"r²SCAN": [275, 276, 283], "LAK": [230, 230, 238], "HSE06": [278, 279, 287]}}, {"nucleus": "¹¹⁵In of atom 2", "neighbours": "O at 2.09, 2.10, 2.10, 2.20 and 2.24 Å; nearest metal In at 3.12 Å", "from_the_defect_Å": 5.58, "in_the_perfect_film": "O at 2.10, 2.10, 2.13, 2.22, 2.25 and 2.61 Å; nearest metal In at 3.11 Å", "moved_from_there_Å": 0.08, "spin_in_s,_p_and_d": {"r²SCAN": "0.003 0.001 0.000", "LAK": "0.003 0.001 0.000", "HSE06": "0.003 0.001 0.000"}, "isotropic_coupling_MHz": {"r²SCAN": 106, "LAK": 84, "HSE06": 90}, "principal_values_MHz": {"r²SCAN": [105, 105, 107], "LAK": [83, 83, 86], "HSE06": [89, 89, 92]}}], "ESR_pattern's_standard_deviation_mT": {"whole": {"r²SCAN": 66.3, "LAK": 64.4, "HSE06": 68.2}, "without_the_nucleus_that_adds_most": {"r²SCAN": 35.8, "LAK": 28.8, "HSE06": 33.0}}, "run_times": ["r²SCAN single point with spin, and hyperfine couplings, in VASP (168 atoms): 1,834 s on 16 vCPUs (Intel Xeon).", "LAK single point with spin, and hyperfine couplings, in VASP (168 atoms): 2,740 s on 16 vCPUs (AMD EPYC).", "HSE06 single point with spin, and hyperfine couplings, in VASP (168 atoms): 3,499 s on 32 vCPUs (Intel Xeon)."]}